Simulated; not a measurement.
{"formula": "La4Sb3S", "space_group": "P2/c", "property": "Mössbauer parameters", "of": {"nucleus": "121Sb"}, "method": {"name": "r²SCAN+rVV10", "program": "dft", "known_error": "In our tests its isomer shifts missed 16 measured ones by 0.5 mm/s on average, and its quadrupole couplings missed 83 measured ones of various elements, three of them Sb's, by 10% in the median."}, "notes": ["The parameters are for atoms at rest. Velocities are for the γ ray of 37.13 keV. The coupling is eQVzz, for the ground level's tabulated quadrupole moment Q of −543 mb (Stone, IAEA, INDC(NDS)-0833, 2021). A site's number counts its element's sites in the structure's order.", "The isomer shift is against InSb, from the density at the nucleus by a straight line that is fitted to the measured shifts of 16 sites. In our tests that line put InSb itself at +0.47 mm/s, and not at zero. How well it ranks similar crystals hasn't been tested.", "Spin–orbit coupling is left out, which can move the gradients at and beside Sb. In our tests it moved some heavy elements' by next to nothing, and Bi's in Bi₂Se₃ by over half."], "values": {"sites": {"Sb1": {"isomer_shift_mm_per_s": 1.11, "quadrupole_coupling_mm_per_s": 0.81, "Vzz_1e21_V_per_m2": -1.85, "asymmetry": 0.33, "Vzz_axis": "at 13° to its shortest bond (to La)"}, "Sb2": {"isomer_shift_mm_per_s": 1.09, "quadrupole_coupling_mm_per_s": -0.89, "Vzz_1e21_V_per_m2": 2.02, "asymmetry": 0.73, "Vzz_axis": "at 70° to its shortest bond (to La)"}, "Sb3": {"isomer_shift_mm_per_s": 1.05, "quadrupole_coupling_mm_per_s": 0.59, "Vzz_1e21_V_per_m2": -1.35, "asymmetry": 0.31, "Vzz_axis": "at 52° to its shortest bond (to La)"}}, "mean_isomer_shift_mm_per_s": 1.08}, "structure": {"cell": {"a": 7.802, "b": 9.027, "c": 7.811, "beta": 109.43}, "sites": [["La", "4g", 0.2542, 0.131, 0.0064], ["La", "4g", 0.2607, 0.381, 0.4985], ["Sb", "2e", 0, 0.1265, 0.25], ["Sb", "2e", 0, 0.6236, 0.25], ["Sb", "2f", 0.5, 0.8731, 0.25], ["S", "2f", 0.5, 0.3782, 0.25]], "relaxed_in": "r²SCAN+rVV10", "starting_structure": "a calculated one from the Alexandria database"}, "ground_state": {"method": "r²SCAN+rVV10", "program": "dft", "energy_above_hull_meV_per_atom": 29, "magnetic_order": "none"}, "notes_on_the_results": {"notes": ["By Löwdin's projections, Sb1's valence shell holds 1.53 s and 3.88 p electrons, of which the p orbital along the axis of Vzz holds 1.29 electrons, and the two across it 1.30 each on average; Sb2's valence shell holds 1.52 s and 3.88 p electrons, of which the p orbital along the axis of Vzz holds 1.30 electrons, and the two across it 1.29 each on average; Sb3's valence shell holds 1.52 s and 3.88 p electrons, of which the p orbital along the axis of Vzz holds 1.29 electrons, and the two across it 1.29 each on average. These counts move charge from anions to cations, so they compare only between sites with like neighbours, and to about 0.03 electron. In our tests an imbalance of under 0.2 electron followed the gradient poorly. In a few test crystals an s electron was worth about −19 mm/s of shift, and a p electron +1."]}, "run_times": {"this_property": ["r²SCAN+rVV10 single point with electric field gradients, 2 runs (16 atoms): 22 s (192 k-points) and 41 s (384 k-points) on 16 vCPUs (AMD EPYC).", "r²SCAN+rVV10 single point (16 atoms, 192 k-points): 35 s on 16 vCPUs (AMD EPYC).", "Together these used 26 vCPU-minutes."]}}